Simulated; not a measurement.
{"material": "amorphous SiO₂/largely crystalline HfO₂ with an oxide layer of 75% Y and 25% Mo", "family": "dipole layers between amorphous silica and largely crystalline hafnia", "design": {"dopant": "Y", "codopant": "Mo", "share": 25}, "added_cations_1e14_per_cm2": {"Mo": 1.81, "Y": 5.44}, "method": "Learned potentials made this structure. NEP89 quenched the two films, and PET-MAD relaxed them, and then, with every mass set to 25 u, melted the middle of the stack at 5000 K, held it at 3200 K for 4.5 ps, cooled it to 1400 K in 9 ps and then to 100 K, and relaxed it. r²SCAN at 500 eV (PAW, Γ point, dipole correction) then relaxed it for up to 12 steps, towards 0.12 eV/Å. Atoms tagged 0 stayed where the potentials put them, and those tagged 2 moved as one body. The undoped stacks' and crystalline oxides' values were calculated beforehand in the DFT code, with the same PAW files. A threshold shift is the vacuum step of a blank, which is the same stack with a layer of HfO₂, less this stack's.", "check_against_measurements": "This method missed its check: for six elements, differences between mean shifts were 0.32 V off, where 0.25 was allowed and predicting no change gives 0.44. That supports a large change's direction, and not its size. The other quantities are unchecked. No measured shift was compared for Mo. Measured with Y alone, in other stacks: −0.14 V for 0.1 nm of its oxide, and −0.22 V for 0.7 nm (Zheng et al., IEEE Transactions on Electron Devices, 2022).", "limits": "There is no silicon channel, gate metal or fixed charge, and the layer was put at the interface by hand. The potentials have no explicit long-range electrostatics. PET-MAD's energies favour large dipoles more than r²SCAN's do, so it probably exaggerates differences between layers. The slab's free faces can set its gap. The melt's height is fixed by an assumed volume for each oxide, which the added thickness mostly repeats.", "note": "This is one small glass. Its step scatters from glass to glass by 0.6 to 1.2 V, depending on the layer, so only the mean of many is a prediction. A state's shares are as the DFT code divides it among the atoms, and another division would give other shares.", "zero_of_the_shifts": "The blank only adds HfO₂ to HfO₂, which should shift nothing, yet its vacuum step lies 0.26 ± 0.05 V from that of the stack with no layer, for an unknown cause. So the zero of these shifts is unsure by about that much, and those from the blank were mostly more negative than the measured ones.", "threshold_shift_of_all_cells_V": {"mean": -0.419, "standard_error": 0.08, "cells": 128, "mean_from_the_stack_with_no_layer": -0.154}, "r2SCAN": {"vacuum_step_hafnia_less_silica_eV": 0.487, "slab_gap_eV": 1.08, "highest_filled_state_shares": {"O": 0.96, "Si": 0.0, "Hf": 0.04, "Y": 0.0, "Mo": 0.0}, "lowest_empty_state_shares": {"O": 0.35, "Si": 0.0, "Hf": 0.02, "Y": 0.02, "Mo": 0.61}, "threshold_shift_V": -1.633, "largest_force_left_eV_per_angstrom": 0.084, "dopants": {"Mo": {"effective_coordination_number": 5.02, "oxygen_bond_angstrom": 1.865, "share_of_its_oxygens_on_Si": 0.0, "share_of_its_oxygens_on_Hf": 0.73}, "Y": {"effective_coordination_number": 5.58, "oxygen_bond_angstrom": 2.282, "share_of_its_oxygens_on_Si": 0.5, "share_of_its_oxygens_on_Hf": 0.5}}, "Si_O_Si_bridges": 42, "oxygens_on_one_Si": 13, "O_O_bonds": 0}, "structure_from_the_learned_potentials": {"cell_angstrom": [10.5, 10.5, 30.0], "elements": "O O O O O O O O O Si O O Si Si O Si Si Si O O O O O O O Si O O O O O Si O O O O O O O O O O Si Si Si O Si O O O Si O O O Si Si O O Si Si Si O Si O Si Si O O Si O Si Si O Hf O O Hf Hf Hf O O Hf Hf O O O O Hf O O O O Hf Hf Hf Hf Hf O O O O Hf Hf O O O Hf O Hf O O O Hf Hf O O Hf O O Hf O Hf O O O Hf Hf O O O O O O Hf O O O O O O O O O O O O Y Mo O Mo O Y O O O Y O O O O O O O Y Y O Y", "tags": "01101110110101000101001000100111001000011100110111111101000100000100111121112212122111121122111111222112222212221121222222121221111122122212111111111111111111111111111", "positions_angstrom": [[2.528, 2.356, 7.957], [2.727, 7.643, 11.138], [9.554, 0.856, 10.407], [9.384, 2.866, 5.684], [5.034, 1.578, 13.426], [2.774, 2.284, 12.37], [7.928, 1.977, 15.005], [5.701, 1.542, 8.342], [4.84, 1.848, 10.748], [1.579, 7.836, 10.063], [9.777, 0.232, 5.954], [0.548, 6.689, 10.451], [1.121, 2.605, 8.731], [9.412, 2.01, 14.104], [4.651, 5.591, 5.414], [5.046, 5.304, 8.569], [5.757, 1.38, 6.73], [9.919, 9.835, 9.954], [10.267, 6.33, 7.77], [8.387, 1.473, 12.718], [6.161, 8.542, 8.072], [0.676, 4.146, 8.574], [2.966, 6.031, 13.832], [8.3, 8.687, 6.402], [2.06, 7.514, 8.555], [2.782, 2.344, 6.338], [3.091, 9.567, 12.832], [6.246, 7.569, 5.629], [6.214, 5.723, 7.537], [9.095, 8.889, 11.011], [0.951, 9.341, 10.11], [10.427, 5.453, 11.245], [2.756, 3.814, 5.65], [6.211, 10.37, 6.255], [7.393, 2.498, 10.313], [10.495, 1.789, 7.89], [9.468, 9.701, 8.408], [2.093, 6.323, 6.245], [4.251, 1.66, 6.116], [4.671, 9.095, 10.41], [1.308, 2.137, 10.244], [6.876, 7.873, 10.517], [6.706, 8.83, 6.575], [8.045, 3.649, 6.271], [3.852, 8.624, 11.755], [4.696, 3.998, 12.158], [3.29, 5.213, 6.233], [7.192, 9.042, 12.923], [0.406, 1.878, 12.842], [4.845, 6.625, 9.486], [4.423, 2.419, 12.202], [5.53, 4.019, 9.388], [7.1, 0.088, 10.883], [9.967, 5.972, 12.68], [1.117, 7.121, 7.284], [8.164, 1.316, 11.099], [1.428, 1.684, 5.69], [7.371, 4.934, 5.442], [9.78, 4.975, 8.536], [1.296, 2.665, 11.753], [6.162, 5.963, 5.932], [6.855, 2.518, 6.294], [9.676, 9.382, 6.838], [8.59, 4.231, 7.711], [10.389, 1.69, 6.258], [5.61, 8.058, 9.522], [3.717, 4.89, 7.763], [0.492, 8.458, 6.592], [7.511, 9.101, 11.348], [9.33, 4.981, 10.122], [5.874, 2.466, 9.665], [0.363, 8.701, 15.137], [3.537, 9.13, 24.586], [4.934, 5.59, 13.218], [9.243, 0.363, 18.378], [5.275, 4.774, 14.995], [1.788, 2.73, 24.155], [1.788, 7.978, 24.153], [8.698, 6.439, 20.447], [7.04, 6.689, 24.522], [4.686, 5.77, 18.81], [3.537, 5.314, 23.055], [5.288, 7.978, 24.154], [10.262, 5.189, 20.709], [10.393, 1.078, 15.088], [4.703, 9.492, 15.031], [6.902, 5.797, 20.79], [0.041, 0.065, 23.054], [6.617, 4.152, 17.158], [9.616, 3.636, 14.226], [0.036, 3.88, 24.579], [5.287, 9.445, 22.766], [10.2, 4.164, 18.919], [3.646, 4.146, 19.512], [4.91, 6.954, 20.494], [3.078, 7.984, 14.405], [5.056, 5.468, 16.84], [0.716, 4.716, 16.753], [0.039, 6.691, 24.522], [3.539, 1.44, 24.528], [1.788, 4.194, 22.764], [5.438, 10.431, 19.821], [2.054, 9.515, 20.324], [8.79, 9.449, 22.762], [1.79, 1.467, 22.574], [8.791, 6.72, 22.568], [8.788, 2.728, 24.148], [0.039, 9.132, 24.579], [6.818, 2.818, 18.666], [7.035, 3.878, 24.575], [5.285, 1.466, 22.568], [7.039, 1.439, 24.519], [8.882, 10.144, 20.11], [0.336, 0.407, 17.224], [5.288, 6.717, 22.57], [9.813, 8.881, 13.982], [5.286, 2.728, 24.149], [8.787, 4.197, 22.76], [8.794, 1.469, 22.566], [0.037, 5.314, 23.053], [1.79, 6.716, 22.57], [7.038, 0.062, 23.053], [0.157, 10.155, 20.936], [3.538, 3.881, 24.581], [5.914, 8.538, 19.862], [7.037, 5.314, 23.053], [3.538, 0.063, 23.059], [2.01, 3.356, 15.014], [3.605, 5.337, 21.007], [7.112, 0.198, 20.886], [1.757, 3.691, 19.027], [6.385, 0.959, 18.373], [1.791, 9.442, 22.762], [8.789, 7.981, 24.15], [5.166, 2.946, 19.731], [3.538, 6.689, 24.525], [0.038, 1.439, 24.525], [5.286, 4.195, 22.759], [1.769, 9.579, 15.145], [7.038, 9.13, 24.579], [3.615, 0.147, 20.743], [8.618, 3.103, 19.385], [6.944, 5.669, 13.287], [9.061, 5.793, 18.483], [0.996, 4.269, 11.72], [4.629, 9.581, 17.846], [7.606, 4.327, 15.009], [5.403, 8.753, 16.543], [10.174, 8.959, 16.593], [1.848, 3.264, 16.856], [4.672, 7.646, 12.8], [8.567, 7.523, 17.221], [6.34, 7.129, 17.071], [1.544, 10.034, 18.522], [7.031, 9.423, 16.151], [6.668, 0.367, 14.191], [2.19, 1.45, 16.593], [8.783, 8.242, 19.545], [1.156, 7.274, 15.026], [8.73, 6.267, 15.438], [3.55, 4.026, 17.278], [0.204, 2.475, 17.601], [4.127, 7.266, 16.03], [0.811, 5.182, 14.411], [2.056, 1.068, 14.264], [3.18, 7.935, 20.25], [8.452, 7.253, 13.508]]}, "structure_after_r2SCAN": {"cell_angstrom": [10.5, 10.5, 30.0], "elements": "O O O O O O O O O Si O O Si Si O Si Si Si O O O O O O O Si O O O O O Si O O O O O O O O O O Si Si Si O Si O O O Si O O O Si Si O O Si Si Si O Si O Si Si O O Si O Si Si O Hf O O Hf Hf Hf O O Hf Hf O O O O Hf O O O O Hf Hf Hf Hf Hf O O O O Hf Hf O O O Hf O Hf O O O Hf Hf O O Hf O O Hf O Hf O O O Hf Hf O O O O O O Hf O O O O O O O O O O O O Y Mo O Mo O Y O O O Y O O O O O O O Y Y O Y", "tags": "01101110110101000101001000100111001000011100110111111101000100000100111121112212122111121122111111222112222212221121222222121221111122122212111111111111111111111111111", "positions_angstrom": [[2.528, 2.356, 7.957], [2.75, 7.658, 11.097], [9.566, 0.898, 10.38], [9.384, 2.866, 5.684], [4.994, 1.672, 13.448], [2.755, 2.409, 12.383], [7.874, 2.105, 14.944], [5.701, 1.542, 8.342], [4.836, 1.896, 10.77], [1.58, 7.878, 10.055], [9.777, 0.232, 5.954], [0.498, 6.786, 10.45], [1.121, 2.605, 8.731], [9.374, 2.148, 14.081], [4.651, 5.591, 5.414], [5.046, 5.304, 8.569], [5.757, 1.38, 6.73], [9.929, 9.869, 9.951], [10.267, 6.33, 7.77], [8.39, 1.542, 12.679], [6.161, 8.542, 8.072], [0.676, 4.146, 8.574], [2.911, 6.164, 13.847], [8.3, 8.687, 6.402], [2.06, 7.514, 8.555], [2.782, 2.344, 6.338], [3.098, 9.611, 12.761], [6.246, 7.569, 5.629], [6.214, 5.723, 7.537], [9.098, 8.948, 11.016], [0.969, 9.392, 10.087], [10.395, 5.54, 11.245], [2.756, 3.814, 5.65], [6.211, 10.37, 6.255], [7.396, 2.534, 10.282], [10.495, 1.789, 7.89], [9.468, 9.701, 8.408], [2.093, 6.323, 6.245], [4.251, 1.66, 6.116], [4.691, 9.11, 10.381], [1.309, 2.18, 10.256], [6.901, 7.901, 10.504], [6.706, 8.83, 6.575], [8.045, 3.649, 6.271], [3.866, 8.647, 11.727], [4.71, 4.079, 12.164], [3.29, 5.213, 6.233], [7.162, 9.131, 12.89], [0.376, 2.029, 12.853], [4.86, 6.626, 9.484], [4.408, 2.504, 12.212], [5.521, 4.019, 9.378], [7.115, 0.129, 10.813], [9.908, 6.062, 12.667], [1.117, 7.121, 7.284], [8.172, 1.356, 11.07], [1.428, 1.684, 5.69], [7.371, 4.934, 5.442], [9.78, 4.975, 8.536], [1.283, 2.771, 11.749], [6.162, 5.963, 5.932], [6.855, 2.518, 6.294], [9.676, 9.382, 6.838], [8.59, 4.231, 7.711], [10.389, 1.69, 6.258], [5.622, 8.06, 9.523], [3.717, 4.89, 7.763], [0.492, 8.458, 6.592], [7.506, 9.154, 11.325], [9.322, 5.03, 10.111], [5.867, 2.473, 9.666], [0.349, 8.904, 15.132], [3.476, 9.49, 24.57], [4.872, 5.653, 13.28], [9.148, 0.584, 18.399], [5.204, 4.821, 15.034], [1.727, 3.089, 24.14], [1.728, 8.338, 24.138], [8.648, 6.702, 20.452], [6.979, 7.049, 24.506], [4.647, 6.011, 18.797], [3.476, 5.674, 23.039], [5.227, 8.337, 24.138], [10.234, 5.483, 20.726], [10.348, 1.254, 15.108], [4.684, 9.628, 14.993], [6.85, 6.076, 20.788], [-0.019, 0.424, 23.039], [6.609, 4.328, 17.193], [9.556, 3.775, 14.212], [-0.025, 4.24, 24.563], [5.226, 9.804, 22.75], [10.159, 4.403, 18.992], [3.612, 4.4, 19.544], [4.887, 7.22, 20.479], [3.05, 8.133, 14.382], [5.027, 5.617, 16.859], [0.674, 4.944, 16.796], [-0.022, 7.05, 24.506], [3.479, 1.8, 24.512], [1.728, 4.553, 22.748], [5.384, 10.629, 19.792], [2.009, 9.801, 20.369], [8.73, 9.808, 22.746], [1.73, 1.827, 22.558], [8.731, 7.079, 22.552], [8.727, 3.087, 24.133], [-0.022, 9.491, 24.564], [6.776, 3.028, 18.736], [6.974, 4.238, 24.559], [5.224, 1.825, 22.552], [6.978, 1.798, 24.503], [8.814, 10.365, 20.147], [0.253, 0.624, 17.285], [5.227, 7.076, 22.554], [9.747, 9.032, 14.012], [5.226, 3.088, 24.133], [8.727, 4.556, 22.745], [8.733, 1.828, 22.55], [-0.023, 5.673, 23.038], [1.73, 7.075, 22.555], [6.978, 0.422, 23.037], [0.092, 10.494, 20.928], [3.477, 4.241, 24.566], [5.963, 8.765, 19.858], [6.976, 5.673, 23.038], [3.477, 0.423, 23.044], [1.949, 3.574, 15.077], [3.551, 5.645, 20.986], [7.037, 0.511, 20.853], [1.722, 3.907, 19.047], [6.274, 1.207, 18.344], [1.73, 9.802, 22.746], [8.729, 8.34, 24.134], [5.139, 3.227, 19.784], [3.477, 7.048, 24.51], [-0.022, 1.799, 24.51], [5.225, 4.554, 22.744], [1.755, 9.771, 15.056], [6.978, 9.489, 24.563], [3.563, 0.452, 20.705], [8.586, 3.345, 19.433], [6.884, 5.809, 13.392], [9.026, 6.007, 18.495], [0.982, 4.366, 11.662], [4.685, 9.691, 17.809], [7.567, 4.443, 15.061], [5.427, 8.877, 16.478], [10.188, 9.165, 16.6], [1.784, 3.473, 16.942], [4.682, 7.695, 12.786], [8.58, 7.703, 17.215], [6.354, 7.265, 17.022], [1.482, 10.282, 18.551], [7.066, 9.526, 16.062], [6.65, 0.459, 14.187], [2.133, 1.661, 16.646], [8.797, 8.472, 19.529], [1.133, 7.468, 15.032], [8.791, 6.378, 15.444], [3.514, 4.208, 17.328], [0.15, 2.701, 17.65], [4.147, 7.397, 15.982], [0.708, 5.355, 14.509], [2.018, 1.338, 14.368], [3.193, 8.264, 20.227], [8.426, 7.363, 13.54]]}, "run_times": ["melt and quench of 2 cells with the learned potential PET-MAD, 64 runs (167 atoms): 3,238 to 5,527 s each on 4 vCPUs (AMD EPYC, Intel Xeon).", "r²SCAN relaxation, 128 runs (167 atoms): 131 to 953 s each on 16 vCPUs (AMD EPYC, Intel Xeon).", "HSE06 single point, 4 runs (167 atoms): 482 to 805 s each on 16 vCPUs (AMD EPYC, Intel Xeon)."]}